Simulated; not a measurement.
{"formula": "AgCd2GaS4", "space_group": "Pmn2_1", "property": "point defect", "of": {"defect": "In on Cd's site"}, "method": {"name": "r²SCAN supercell at one k-point, searched from several starting structures in PBEsol, corrected for its size, and set against HSE06's band edges", "program": "VASP 6.6.1, with our DFT code for the band edges and the permittivity, and pydefect 0.10.1 for the correction", "known_error": "Twenty donors' levels were 0.15 eV from measured ones on average, but the seven deeper than 0.1 eV were 0.4 off and the worst 1.4; formation energies were 0.5 eV off for Schottky and Frenkel pairs, nearly all in halides, and a like calculation of neutral oxygen vacancies was 0.8 eV off."}, "notes": ["Charges from +1 to −1 were calculated, in a supercell of 48 atoms whose images lie 9.6 Å apart. There, at one mean-value k-point, away from Γ, VASP relaxed nine defect structures with PBEsol, and then, with r²SCAN, the best at each charge that the defect held. A relaxation stops, often at its first step in the second functional, once it is predicted to gain under 4 meV more in the first or 8 meV in the second, and that gain is counted. One that runs out of steps may have up to 50 meV left. The size correction (after Kumagai and Oba) uses a static permittivity of 8.8 to 9.2 by axis.", "A DX centre isn't ruled out, since the search has missed that deep state of charge −1 in other such donors. Only the nearest neighbours are listed, so longer bonds may be left out.", "The remaining notes are on the crystal's structure and ground state.", "r²SCAN puts Cu's and Ag's filled d levels too high, so such a compound's gap is typically 0.6 to 1.1 eV too narrow, and can close."], "values": {"host_band_gap_eV": 2.22, "stable_charges": [1, 0], "further_charges_may_be_stable": true, "transition_levels": [{"charges": "+1/0", "above_valence_band_eV": 2.19, "below_conduction_band_eV": 0.03, "kind": "shallow donor"}], "formation_energy_with_fermi_level_at_valence_band_top_eV": {"+1": -1.17, "0": 1.02, "-1": 3.54}, "formation_energy_with_fermi_level_in_mid_gap_eV": -0.06, "growth_for_these_energies": {"favours_the_defect": "most", "chemical_potentials_from_elements_at_0_K_eV": {"In": -0.87, "Cd": -0.84}, "in_equilibrium_with": ["elemental Ag", "solid CdGa₂S₄ from the Materials Project", "solid CdIn₂S₄ from the Materials Project"]}}, "structure": {"cell": {"a": 8.178, "b": 6.926, "c": 6.631}, "sites": [["Ag", "2a", 0, 0.1596, 0], ["Cd", "4b", 0.2472, 0.3239, 0.496], ["Ga", "2a", 0, 0.8228, 0.4998], ["S", "2a", 0, 0.1338, 0.6146], ["S", "2a", 0, 0.8201, 0.1557], ["S", "4b", 0.2324, 0.6749, 0.6125]], "relaxed_in": "r²SCAN", "starting_structure": "a measured one from the Crystallography Open Database"}, "ground_state": {"method": "r²SCAN", "program": "our DFT code", "energy_above_hull_meV_per_atom": 0, "magnetic_order": "none"}, "notes_on_the_results": {"notes": ["Aligned by the mean electrostatic potential, HSE06's valence-band top lies 0.45 eV below r²SCAN's, and its conduction-band bottom 0.21 eV above r²SCAN's, whose gap is 1.57 eV with the supercell's settings. Unless it is said below, a deep level stays put while those edges move, so its depth changes by that edge's shift.", "The level (+1/0) is shallow: no deeper state of its electron was found by a search that began in PBEsol, and a hydrogen-like model with a calculated band mass of 0.18 free-electron masses binds it by roughly 0.03 eV. No negative state was found to be stable in the gap (though the crossing (+1/−1) lies only 0.13 eV inside the conduction band).", "At a charge of +1, it has 4 S at 2.46 to 2.48 Å, where Cd had 4 S at 2.53 to 2.55 Å.", "At a charge of −1 it or the atoms near it can rearrange, but the best such structure that was found misses being stable by 0.29 eV where it comes nearest: it has 4 S at 2.77 to 2.88 Å and 1 Cd at 3.26 Å, where Cd had 4 S at 2.53 to 2.55 Å, and lies 0.8 Å off the site.", "With the Fermi level less than 1.17 eV above the valence-band top its energy is below zero, so it would form until it had pushed the Fermi level back."]}, "run_times": {"this_property": ["Our DFT code, r²SCAN single point (16 atoms, 36 k-points): 11 s on 4 vCPUs (AMD EPYC).", "Our DFT code, HSE06 single point (16 atoms, 36 k-points): 1.9 min on 16 vCPUs (AMD EPYC).", "Our DFT code, r²SCAN single point with band energies (16 atoms, 54 k-points, bands at 4 k-points): 26 s on 4 vCPUs (AMD EPYC).", "Our DFT code, r²SCAN DFPT Γ-point phonons, permittivity and Born charges with their ground state (16 atoms, 48 k-points, 180-point k-mesh for the density and further k-points of its own for the field's response): 3.2 min on 16 vCPUs (AMD EPYC).", "pydefect, finite-size charge corrections, 14 runs: 2 to 3 s each on 4 vCPUs (AMD EPYC), summing to 36 s.", "Its runs, timed or not, include those on the perfect crystal, and any on an element, but not those behind its hull of competing phases."]}}